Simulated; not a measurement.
{"formula": "Sr5Au2Ge2", "space_group": "Cmce", "property": "relaxed structure and formation energy", "method": {"name": "r²SCAN", "program": "dft", "known_error": "On alloys and other crystals with few anions or none in our tests, it missed measured formation enthalpies by 0.05 eV per atom and volumes by 1.5% on average. Its competing phases and elements may have used any of our builds. Put on one zero, their energies agreed within 0.13 meV per atom in nine of ten, but about one magnetic run in fifty ended in another state."}, "notes": ["A learned potential took the relaxation's first steps, and DFT finished it. No distortion of lower symmetry was looked for, except any that an order of spins or orbitals brings, so the crystal may be unstable against one.", "The values with spin–orbit coupling rest on a further run, with no atom moved. All the others leave it out.", "The hull is built from a list of measured and predicted phases of these elements, in the same method. Most of those were relaxed by a learned potential and then loosely by DFT, which in a few left the potential's cell as it was.", "In our tests the cohesive energies of 22 transition metals missed by 0.4 eV per atom on average, and a compound carries its elements' errors in proportion.", "The states at the Fermi level are averaged over about 0.1 eV.", "A label such as Sr1 counts that element's sites, in the structure's order.", "The formation energy is relative to fcc Sr (ferromagnetic in r²SCAN, unlike the real metal; the moments lower that metal by about 8 meV per Sr atom), fcc Au and diamond Ge.", "Our list of phases has no other structure of this formula, so none was compared."], "structure": {"cell": {"a": 16.502, "b": 8.198, "c": 8.282}, "sites": [["Sr", "4a", 0, 0, 0], ["Sr", "16g", 0.1373, 0.1729, 0.3289], ["Au", "8d", 0.2049, 0, 0], ["Ge", "8f", 0, 0.1135, 0.6128]], "relaxed_in": "r²SCAN", "before_relaxation": {"source": "a calculated one from the Alexandria database", "space_group": "Cmce", "cell": {"a": 16.683, "b": 8.254, "c": 8.317}, "sites": [["Sr", "4a", 0, 0, 0], ["Sr", "16g", 0.1375, 0.1731, 0.3293], ["Au", "8d", 0.2042, 0, 0], ["Ge", "8f", 0, 0.1136, 0.6136]]}}, "values": {"formation_energy_eV_per_atom": -0.683, "energy_above_hull_meV_per_atom": 59, "cohesive_energy_eV_per_atom": 3.3, "band_gap_eV": 0.0, "states_at_fermi_level_per_eV_per_atom": 0.64, "unenhanced_sommerfeld_coefficient_mJ_per_K2_per_mol_of_atoms": 1.52, "density_g_per_cm3": 5.79, "volume_Å3_per_atom": 31.12, "magnetic_order": "none", "formation_energy_with_spin_orbit_eV_per_atom": -0.682, "band_gap_with_spin_orbit_eV": 0.0, "states_at_fermi_level_with_spin_orbit_per_eV_per_atom": 0.61, "dimensions_of_bonding": 3, "is_polar": false, "nearest_neighbours_Å": {"Ge–Ge": 2.64, "Sr–Au": 3.23, "Sr–Ge": 3.3}, "neighbours": {"Sr1": "4 Ge (2 at 3.30 and 2 at 3.34 Å), 2 Au at 3.38 Å and 8 Sr (4 at 3.79 and 4 at 3.82 Å)", "Sr2": "3 Au (1 at 3.23, 1 at 3.27 and 1 at 3.29 Å), 3 Ge (2 at 3.30 and 1 at 3.38 Å) and 4 Sr at 3.79 to 4.01 Å", "Au": "7 Sr at 3.23 to 3.38 Å", "Ge": "1 Ge at 2.64 Å and 8 Sr (5 at 3.30, 1 at 3.34 and 2 at 3.38 Å)"}, "lowest_mixture_of_other_formulas": [{"formula": "SrAu", "space_group": "P2_1/m", "share_of_atoms": 0.444, "formation_energy_eV_per_atom": -0.822, "structure_is_from": "the Materials Project"}, {"formula": "Sr2Ge", "space_group": "Pnma", "share_of_atoms": 0.333, "formation_energy_eV_per_atom": -0.649, "structure_is_from": "the Materials Project"}, {"formula": "SrGe", "space_group": "Cmcm", "share_of_atoms": 0.222, "formation_energy_eV_per_atom": -0.721, "structure_is_from": "the Materials Project"}], "energy_above_that_mixture_meV_per_atom": 59}, "notes_on_the_results": {"notes": ["No moments survive from a start with parallel spins."]}, "run_times": {"relaxation_and_ground_state": ["The learned potential PET-MAD, first guess at the structure, which DFT may not use (18 atoms): 11 s on 4 vCPUs (AMD EPYC).", "r²SCAN single point, 2 runs (18 atoms): 17 s (72 k-points, light settings) and 21 s (3×3×3 k-mesh, spin-polarised) on 4 vCPUs (AMD EPYC).", "r²SCAN single point, 2 runs (18 atoms): 13 s (72 k-points, spin-polarised, light settings) and 16 s (144 k-points) on 16 vCPUs.", "r²SCAN relaxation (18 atoms, 90 k-points, 4 steps): 25 s on 16 vCPUs (AMD EPYC).", "r²SCAN single point with band energies (18 atoms, 90 k-points, bands at 84 k-points): 34 s on 16 vCPUs (Intel Xeon).", "r²SCAN single point with density of states (18 atoms, 36 k-points, 288-point k-mesh for the density of states): 22 s on 16 vCPUs (Intel Xeon).", "r²SCAN+SOC single point with density of states (18 atoms, 36 k-points, 288-point k-mesh for the density of states): 58 s on 16 vCPUs (AMD EPYC).", "Together these used 48 vCPU-minutes."]}}